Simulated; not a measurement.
{"formula": "Sr2ScO3I", "space_group": "P4/nmm", "property": "relaxed structure and formation energy", "method": {"name": "r²SCAN+rVV10", "program": "dft", "known_error": "On layered crystals in our tests, it missed measured formation enthalpies by 0.08 eV per atom and volumes by 1.9% on average. Its competing phases and elements may have used any of our builds. Put on one zero, their energies agreed within 0.13 meV per atom in nine of ten, but about one magnetic run in fifty ended in another state."}, "notes": ["A learned potential took the relaxation's first steps, and DFT finished it. No distortion of lower symmetry was looked for, except any that an order of spins or orbitals brings, so the crystal may be unstable against one.", "The values with spin–orbit coupling rest on a further run, with no atom moved. All the others leave it out.", "The hull is built from a list of measured and predicted phases of these elements, in the same method. Most of those were relaxed by a learned potential and then loosely by DFT, which in a few left the potential's cell as it was.", "In our tests the cohesive energies of 22 transition metals missed by 0.4 eV per atom on average, and a compound carries its elements' errors in proportion.", "A label such as Sr1 counts that element's sites, in the structure's order.", "Our list of phases has no other structure of this formula, so none was compared.", "The gap in r²SCAN+rVV10 is typically 20 to 30% too narrow, by our tests.", "With spin–orbit coupling a gap in r²SCAN+rVV10 is usually too narrow, so it needn't be nearer the real one than the gap without."], "values": {"formation_energy_eV_per_atom": -3.168, "energy_above_hull_meV_per_atom": 0, "cohesive_energy_eV_per_atom": 5.75, "band_gap_eV": 4.31, "gap_is_direct": true, "least_direct_gap_eV": 4.31, "density_g_per_cm3": 4.84, "volume_Å3_per_atom": 19.38, "magnetic_order": "none", "formation_energy_with_spin_orbit_eV_per_atom": -3.164, "band_gap_with_spin_orbit_eV": 4.0, "least_direct_gap_with_spin_orbit_eV": 4.0, "dimensions_of_bonding": 2, "is_polar": false, "nearest_neighbours_Å": {"Sc–O": 1.96, "Sr–O": 2.39, "Sr–I": 3.34}, "neighbours": {"Sr1": "9 O (1 at 2.39, 4 at 2.83 and 4 at 2.92 Å)", "Sr2": "4 O at 2.57 Å and 4 I at 3.34 Å [SrO₄I₄ square antiprism]", "Sc": "5 O (1 at 1.96 and 4 at 2.07 Å), 8 Sr (4 at 3.34 and 4 at 3.44 Å) and 1 I at 3.51 Å", "O1": "1 Sc at 1.96 Å and 5 Sr (1 at 2.39 and 4 at 2.92 Å)", "O2": "2 Sc at 2.07 Å (163° apart) and 4 Sr (2 at 2.57 and 2 at 2.83 Å)", "I": "4 Sr at 3.34 Å and 1 Sc at 3.51 Å"}, "shortest_distances_of_other_pairs_Å": {"Sr–Sr": 3.5}, "lowest_mixture_of_other_formulas": [{"formula": "SrSc2O4", "space_group": "Pnma", "share_of_atoms": 0.5, "formation_energy_eV_per_atom": -3.716, "structure_is_from": "the Materials Project"}, {"formula": "Sr2OI2", "space_group": "Ibam", "share_of_atoms": 0.357, "formation_energy_eV_per_atom": -2.426, "structure_is_from": "the Materials Project"}, {"formula": "SrO", "space_group": "Fm-3m", "share_of_atoms": 0.143, "formation_energy_eV_per_atom": -3.043, "structure_is_from": "the Materials Project"}], "energy_above_that_mixture_meV_per_atom": -9}, "structure": {"origin_choice": 2, "cell": {"a": 4.102, "c": 16.128}, "sites": [["Sr", "2c", 0.25, 0.25, 0.0837], ["Sr", "2c", 0.25, 0.25, 0.3006], ["Sc", "2c", 0.25, 0.25, 0.8141], ["O", "2c", 0.25, 0.25, 0.9358], ["O", "4f", 0.75, 0.25, 0.205], ["I", "2c", 0.25, 0.25, 0.5964]], "relaxed_in": "r²SCAN+rVV10", "before_relaxation": {"source": "a guess, made by putting other elements into another crystal's structure, and relaxing or resizing it with learned potentials", "space_group": "P4/nmm", "origin_choice": 2, "cell": {"a": 4.117, "c": 16.388}, "sites": [["Sr", "2c", 0.25, 0.25, 0.0826], ["Sr", "2c", 0.25, 0.25, 0.2964], ["Sc", "2c", 0.25, 0.25, 0.8166], ["O", "2c", 0.25, 0.25, 0.9365], ["O", "4f", 0.75, 0.25, 0.2016], ["I", "2c", 0.25, 0.25, 0.6017]]}}, "notes_on_the_results": {"notes": ["Through its 9 O, Sr1 shares faces with 5 Sr and 4 Sc, edges with 4 Sr, and corners with 8 Sr and 1 Sc. Through its 4 O and 4 I, Sr2 shares faces with 5 Sr and 4 Sc, and corners with 8 Sr. Through its 5 O and 1 I, Sc shares faces with 8 Sr, and corners with 1 Sr and 4 Sc (Sc–O–Sc 163°).", "The strongest bonds, judged by their lengths, form layers, and the shortest contact between those is I–I at 4.25 Å.", "The formation energy is relative to fcc Sr (ferromagnetic in r²SCAN+rVV10, unlike the real metal; the moments lower that metal by about 8 meV per Sr atom), hcp Sc (ferromagnetic in r²SCAN+rVV10, unlike the real metal; the moments lower that metal by about 40 meV per Sc atom), O₂ molecules and solid I₂.", "The relaxed crystal is itself among the listed phases, one built by analogy with a form of Sr₂ScO₃Cl.", "No moments survive from a start with parallel spins.", "The band gap is direct, at Γ. The valence bands are as high at Z, to within 0.01 eV."]}, "run_times": {"relaxation_and_ground_state": ["The learned potential PET-MAD, first guess at the structure, which DFT may not use (14 atoms): 14 s on 4 vCPUs (AMD EPYC).", "r²SCAN+rVV10 single point, 2 runs (14 atoms, 32 k-points): 7 s and 16 s (spin-polarised) on 4 vCPUs (Intel Xeon).", "r²SCAN+rVV10 relaxation (14 atoms, 32 k-points, 8 steps): 24 s on 4 vCPUs (Intel Xeon).", "r²SCAN+rVV10 relaxation (14 atoms, 243 k-points, 2 steps): 9 s on 16 vCPUs (Intel Xeon).", "r²SCAN+rVV10 single point with band energies (14 atoms, 32 k-points, bands at 43 k-points): 22 s on 16 vCPUs (Intel Xeon).", "r²SCAN+rVV10 single point with band energies (14 atoms, 32 k-points, bands at 6 k-points): 9 s on 4 vCPUs (Intel Xeon).", "r²SCAN+rVV10+SOC single point with band energies, 2 runs (14 atoms, 32 k-points): 6 s (bands at 10 k-points) and 9 s (with a search for the band edges over many further k-points) on 16 vCPUs.", "Together these used 17 vCPU-minutes."]}}